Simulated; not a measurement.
{"material": "In₀.₃₁₂₅Al₀.₆₈₇₅As₀.₈₇₅P₀.₁₂₅/Zn₀.₁₈₇₅Mg₀.₈₁₂₅Se on MgS₀.₅Se₀.₅(110)", "family": "junctions between semiconductors of different families", "design": {"substrate": "MgS0.5Se0.5", "face": "110", "first": "In0.3125Al0.6875As0.875P0.125", "second": "Zn0.1875Mg0.8125Se"}, "junction": "In₀.₃₁₂₅Al₀.₆₈₇₅As₀.₈₇₅P₀.₁₂₅/Zn₀.₁₈₇₅Mg₀.₈₁₂₅Se on MgS₀.₅Se₀.₅(110)", "substrate": "MgS0.5Se0.5", "face": "110", "method": "VASP. Each layer is strained to the substrate's lattice and relaxed in r²SCAN+rVV10. Its band edges are HSE06's, plus the shift that spin–orbit coupling gives the valence edge in r²SCAN. A superlattice of the two, relaxed in r²SCAN, lines them up. An alloy's conduction edge is the centre of its lowest unfolded valley. Its valence edge comes from the centre of its cell's three top levels, split again by the standard three-band formula, with its parents' calculated splitting under this strain and the cell's own strength of spin–orbit coupling.", "check_against_measurements": {"summary": "Against 14 measured junctions between families, the barrier for holes missed by 0.38 eV on average and by up to 0.75. Ten have germanium or its tin alloy as one side, six of them from one laboratory, and all ten steps came out too large in size. Only two join a III–V to a II–VI, and both came out about 0.2 eV too small. The other two, with silicon and copper chloride, came out 0.6 eV too small, and silicon-rich layers were left out of these rules after that was seen. Ten were measured on (001), where the offset depends on the interface's make-up, and all were calculated on (110). Barriers for electrons missed by 0.34 on average, their changes were no better than predicting none, and the gaps weren't scored.", "properties": {"barrier for holes": {"bar": "missed, with values 0.38 eV off on average against a bar of 0.34, though its error in a change is 0.17 where predicting no change has 0.49", "least_change_taken_as_resolved": "0.65 eV"}}, "failed": {"barrier for electrons": "an error in a change of 0.34 eV, against a bar of 0.17 and 0.33 for predicting no change"}}, "limits": "The atoms are at rest and the interfaces abrupt. Each layer is taken as coherent and uniform, whether or not it could be grown so. This method's gaps are mostly too small, by up to about 0.3 eV in cubic III–V compounds, 0.5 in cubic II–VI ones and 0.9 in ZnO, so it can close a narrow gap that is really open. Real interfaces between families mix and dope each other, which is left out. Against the centre of the top levels in cells of 256 atoms, in r²SCAN without spin–orbit coupling, an alloy's valence edge was mostly within 0.04 eV, but up to 0.12 too low in alloys of very unlike anions, whose highest, partly localised level lay up to 0.18 above it. The small cell also mixes the valleys, so the conduction edge can lie 0.3 eV above the cell's lowest level, and is then uncertain by about 0.1.", "definition": "A barrier is the step in energy that a carrier meets in passing from the first layer into the second, as the mean of the superlattice's two interfaces. For electrons it is the second layer's conduction edge less the first's, and for holes the first layer's valence edge less the second's.", "barriers_eV": {"HSE06": {"electrons": -0.097, "holes": 1.396}, "HSE06 with spin–orbit coupling": {"electrons": -0.097, "holes": 1.379}}, "alignment_as_calculated": "of type II, with electrons in the second layer and holes in the first, whose edges lie 1.85 eV apart, though its smaller barrier is near enough to zero for the method's error to change the type", "first_layer": {"material": "In0.3125Al0.6875As0.875P0.125", "cell": "one special quasirandom structure of 32 atoms", "unstrained_a_by_Vegards_law_A": 5.772, "mean_strain_in_plane_percent": 0.31, "strain_along_growth_axis_percent": -0.3, "mean_tensile_stress_in_plane_GPa": 0.7, "mean_bond_lengths_A": {"Al–As": 2.468, "Al–P": 2.401, "In–As": 2.608, "In–P": 2.553}, "band_gap_eV": {"HSE06": 2.033, "HSE06 with spin–orbit coupling": 1.951}, "HSE06_valleys_above_conduction_edge_eV": {"X": [0.04, 0.06, 0.0], "Γ": [0.01], "Δ": [0.13, 0.14, 0.1], "L": [0.34, 0.36, 0.4, 0.4]}, "splitting_of_top_two_valence_bands_from_its_parents_under_this_strain_eV": 0.025, "small_cells_own_highest_level_above_the_valence_edge_eV": 0.02, "structure_before_relaxing": {"cell_A": [[8.188, 0.0, 0.0], [0.0, 11.58, 0.0], [0.0, 0.0, 8.148]], "symbols": ["In", "As", "In", "As", "Al", "As", "Al", "As", "Al", "As", "Al", "As", "In", "P", "Al", "As", "Al", "As", "In", "P", "Al", "As", "In", "As", "Al", "As", "Al", "As", "Al", "As", "Al", "As"], "positions_A": [[0.0, 0.0, 1.018], [0.0, 1.448, 3.055], [2.047, 2.895, 3.055], [2.047, 4.342, 1.018], [0.0, 0.0, 5.092], [0.0, 1.448, 7.129], [2.047, 2.895, 7.129], [2.047, 4.342, 5.092], [0.0, 5.79, 1.018], [0.0, 7.238, 3.055], [2.047, 8.685, 3.055], [2.047, 10.132, 1.018], [0.0, 5.79, 5.092], [0.0, 7.238, 7.129], [2.047, 8.685, 7.129], [2.047, 10.132, 5.092], [4.094, 0.0, 1.018], [4.094, 1.448, 3.055], [6.141, 2.895, 3.055], [6.141, 4.342, 1.018], [4.094, 0.0, 5.092], [4.094, 1.448, 7.129], [6.141, 2.895, 7.129], [6.141, 4.342, 5.092], [4.094, 5.79, 1.018], [4.094, 7.238, 3.055], [6.141, 8.685, 3.055], [6.141, 10.132, 1.018], [4.094, 5.79, 5.092], [4.094, 7.238, 7.129], [6.141, 8.685, 7.129], [6.141, 10.132, 5.092]]}, "structure_after_relaxing": {"cell_A": [[8.188, 0.0, 0.0], [0.0, 11.58, 0.0], [0.0, 0.0, 8.138]], "symbols": ["In", "As", "In", "As", "Al", "As", "Al", "As", "Al", "As", "Al", "As", "In", "P", "Al", "As", "Al", "As", "In", "P", "Al", "As", "In", "As", "Al", "As", "Al", "As", "Al", "As", "Al", "As"], "positions_A": [[0.014, -0.077, 0.998], [-0.012, 1.375, 3.145], [2.077, 2.906, 3.039], [2.04, 4.452, 0.911], [0.007, -0.066, 5.108], [0.089, 1.463, 7.03], [2.079, 2.896, 7.13], [2.154, 4.376, 5.188], [-0.03, 5.869, 0.96], [0.001, 7.338, 2.947], [2.071, 8.668, 3.051], [2.15, 10.011, 1.011], [0.024, 5.897, 5.136], [-0.005, 7.357, 7.228], [2.028, 8.635, 7.131], [2.037, 10.072, 5.1], [4.081, -0.087, 0.994], [4.104, 1.259, 3.037], [6.11, 2.941, 2.997], [6.149, 4.54, 1.003], [4.085, -0.085, 5.112], [4.003, 1.35, 7.138], [6.108, 2.924, 7.165], [6.045, 4.465, 5.087], [4.124, 5.827, 0.997], [4.086, 7.233, 3.054], [6.112, 8.68, 3.058], [6.041, 10.033, 1.001], [4.079, 5.865, 5.103], [4.099, 7.261, 7.118], [6.159, 8.645, 7.124], [6.149, 10.094, 5.112]]}}, "second_layer": {"material": "Zn0.1875Mg0.8125Se", "cell": "one special quasirandom structure of 32 atoms", "unstrained_a_by_Vegards_law_A": 5.88, "mean_strain_in_plane_percent": -1.53, "strain_along_growth_axis_percent": 1.5, "mean_tensile_stress_in_plane_GPa": -1.3, "mean_bond_lengths_A": {"Mg–Se": 2.551, "Zn–Se": 2.461}, "band_gap_eV": {"HSE06": 3.333, "HSE06 with spin–orbit coupling": 3.233}, "HSE06_valleys_above_conduction_edge_eV": {"Γ": [0.0], "X": [0.78, 0.78, 0.69], "Δ": [0.96, 0.96, 0.89], "L": [1.61, 1.61, 1.47, 1.47]}, "splitting_of_top_two_valence_bands_from_its_parents_under_this_strain_eV": 0.09, "small_cells_own_highest_level_above_the_valence_edge_eV": 0.012, "structure_before_relaxing": {"cell_A": [[8.188, 0.0, 0.0], [0.0, 11.58, 0.0], [0.0, 0.0, 8.393]], "symbols": ["Zn", "Se", "Mg", "Se", "Mg", "Se", "Mg", "Se", "Zn", "Se", "Mg", "Se", "Mg", "Se", "Mg", "Se", "Mg", "Se", "Mg", "Se", "Mg", "Se", "Mg", "Se", "Zn", "Se", "Mg", "Se", "Mg", "Se", "Mg", "Se"], "positions_A": [[0.0, 0.0, 1.049], [0.0, 1.448, 3.147], [2.047, 2.895, 3.147], [2.047, 4.342, 1.049], [0.0, 0.0, 5.246], [0.0, 1.448, 7.344], [2.047, 2.895, 7.344], [2.047, 4.342, 5.246], [0.0, 5.79, 1.049], [0.0, 7.238, 3.147], [2.047, 8.685, 3.147], [2.047, 10.132, 1.049], [0.0, 5.79, 5.246], [0.0, 7.238, 7.344], [2.047, 8.685, 7.344], [2.047, 10.132, 5.246], [4.094, 0.0, 1.049], [4.094, 1.448, 3.147], [6.141, 2.895, 3.147], [6.141, 4.342, 1.049], [4.094, 0.0, 5.246], [4.094, 1.448, 7.344], [6.141, 2.895, 7.344], [6.141, 4.342, 5.246], [4.094, 5.79, 1.049], [4.094, 7.238, 3.147], [6.141, 8.685, 3.147], [6.141, 10.132, 1.049], [4.094, 5.79, 5.246], [4.094, 7.238, 7.344], [6.141, 8.685, 7.344], [6.141, 10.132, 5.246]]}, "structure_after_relaxing": {"cell_A": [[8.188, 0.0, 0.0], [0.0, 11.58, 0.0], [0.0, 0.0, 8.44]], "symbols": ["Zn", "Se", "Mg", "Se", "Mg", "Se", "Mg", "Se", "Zn", "Se", "Mg", "Se", "Mg", "Se", "Mg", "Se", "Mg", "Se", "Mg", "Se", "Mg", "Se", "Mg", "Se", "Zn", "Se", "Mg", "Se", "Mg", "Se", "Mg", "Se"], "positions_A": [[0.0, 0.025, 1.055], [-0.0, 1.395, 3.101], [2.03, 2.939, 3.126], [2.048, 4.438, 1.053], [-0.0, 0.008, 5.279], [0.0, 1.402, 7.452], [2.043, 2.937, 7.421], [2.042, 4.305, 5.275], [-0.0, 5.811, 1.052], [0.0, 7.154, 3.108], [2.027, 8.68, 3.123], [1.989, 10.169, 1.054], [0.0, 5.797, 5.282], [0.0, 7.168, 7.445], [2.04, 8.686, 7.42], [2.046, 10.071, 5.271], [4.094, 0.018, 1.062], [4.094, 1.453, 3.162], [6.158, 2.939, 3.126], [6.14, 4.438, 1.053], [4.094, 0.009, 5.273], [4.094, 1.44, 7.392], [6.145, 2.937, 7.421], [6.147, 4.305, 5.275], [4.094, 5.818, 1.061], [4.094, 7.187, 3.103], [6.161, 8.68, 3.123], [6.2, 10.169, 1.054], [4.094, 5.8, 5.276], [4.094, 7.181, 7.451], [6.149, 8.686, 7.42], [6.142, 10.071, 5.271]]}}, "superlattice_before_relaxing": {"cell_A": [[8.188, 0.0, 0.0], [0.0, 11.58, 0.0], [0.0, 0.0, 33.157]], "symbols": ["In", "As", "In", "As", "Al", "As", "Al", "As", "Al", "As", "Al", "As", "In", "P", "Al", "As", "Al", "As", "In", "P", "Al", "As", "In", "As", "Al", "As", "Al", "As", "Al", "As", "Al", "As", "In", "As", "In", "As", "Al", "As", "Al", "As", "Al", "As", "Al", "As", "In", "P", "Al", "As", "Al", "As", "In", "P", "Al", "As", "In", "As", "Al", "As", "Al", "As", "Al", "As", "Al", "As", "Zn", "Se", "Mg", "Se", "Mg", "Se", "Mg", "Se", "Zn", "Se", "Mg", "Se", "Mg", "Se", "Mg", "Se", "Mg", "Se", "Mg", "Se", "Mg", "Se", "Mg", "Se", "Zn", "Se", "Mg", "Se", "Mg", "Se", "Mg", "Se", "Zn", "Se", "Mg", "Se", "Mg", "Se", "Mg", "Se", "Zn", "Se", "Mg", "Se", "Mg", "Se", "Mg", "Se", "Mg", "Se", "Mg", "Se", "Mg", "Se", "Mg", "Se", "Zn", "Se", "Mg", "Se", "Mg", "Se", "Mg", "Se"], "positions_A": [[0.014, 11.503, 0.998], [8.176, 1.375, 3.145], [2.077, 2.906, 3.039], [2.04, 4.452, 0.911], [0.007, 11.514, 5.108], [0.089, 1.463, 7.03], [2.079, 2.896, 7.13], [2.154, 4.376, 5.188], [8.159, 5.869, 0.96], [0.001, 7.338, 2.947], [2.071, 8.668, 3.051], [2.15, 10.011, 1.011], [0.024, 5.897, 5.136], [8.183, 7.357, 7.228], [2.028, 8.635, 7.131], [2.037, 10.072, 5.1], [4.081, 11.493, 0.994], [4.104, 1.259, 3.037], [6.11, 2.941, 2.997], [6.149, 4.54, 1.003], [4.085, 11.495, 5.112], [4.003, 1.35, 7.138], [6.108, 2.924, 7.165], [6.045, 4.465, 5.087], [4.124, 5.827, 0.997], [4.086, 7.233, 3.054], [6.112, 8.68, 3.058], [6.041, 10.033, 1.001], [4.079, 5.865, 5.103], [4.099, 7.261, 7.118], [6.159, 8.645, 7.124], [6.149, 10.094, 5.112], [0.014, 11.503, 9.137], [8.176, 1.375, 11.283], [2.077, 2.906, 11.177], [2.04, 4.452, 9.05], [0.007, 11.514, 13.246], [0.089, 1.463, 15.168], [2.079, 2.896, 15.268], [2.154, 4.376, 13.327], [8.159, 5.869, 9.099], [0.001, 7.338, 11.085], [2.071, 8.668, 11.19], [2.15, 10.011, 9.149], [0.024, 5.897, 13.275], [8.183, 7.357, 15.366], [2.028, 8.635, 15.269], [2.037, 10.072, 13.238], [4.081, 11.493, 9.133], [4.104, 1.259, 11.176], [6.11, 2.941, 11.135], [6.149, 4.54, 9.141], [4.085, 11.495, 13.25], [4.003, 1.35, 15.277], [6.108, 2.924, 15.303], [6.045, 4.465, 13.226], [4.124, 5.827, 9.136], [4.086, 7.233, 11.193], [6.112, 8.68, 11.196], [6.041, 10.033, 9.14], [4.079, 5.865, 13.242], [4.099, 7.261, 15.256], [6.159, 8.645, 15.263], [6.149, 10.094, 13.25], [0.0, 0.025, 17.332], [8.188, 1.395, 19.377], [2.03, 2.939, 19.403], [2.048, 4.438, 17.33], [8.188, 0.008, 21.555], [0.0, 1.402, 23.729], [2.043, 2.937, 23.698], [2.042, 4.305, 21.552], [8.188, 5.811, 17.329], [0.0, 7.154, 19.385], [2.027, 8.68, 19.4], [1.989, 10.169, 17.331], [0.0, 5.797, 21.559], [0.0, 7.168, 23.722], [2.04, 8.686, 23.697], [2.046, 10.071, 21.548], [4.094, 0.018, 17.339], [4.094, 1.453, 19.439], [6.158, 2.939, 19.403], [6.14, 4.438, 17.33], [4.094, 0.009, 21.55], [4.094, 1.44, 23.669], [6.145, 2.937, 23.697], [6.147, 4.305, 21.552], [4.094, 5.818, 17.338], [4.094, 7.187, 19.38], [6.161, 8.68, 19.4], [6.2, 10.169, 17.331], [4.094, 5.8, 21.553], [4.094, 7.181, 23.728], [6.149, 8.686, 23.697], [6.142, 10.071, 21.548], [0.0, 0.025, 25.772], [8.188, 1.395, 27.817], [2.03, 2.939, 27.843], [2.048, 4.438, 25.77], [8.188, 0.008, 29.995], [0.0, 1.402, 32.169], [2.043, 2.937, 32.138], [2.042, 4.305, 29.992], [8.188, 5.811, 25.769], [0.0, 7.154, 27.825], [2.027, 8.68, 27.84], [1.989, 10.169, 25.771], [0.0, 5.797, 29.999], [0.0, 7.168, 32.162], [2.04, 8.686, 32.137], [2.046, 10.071, 29.988], [4.094, 0.018, 25.779], [4.094, 1.453, 27.879], [6.158, 2.939, 27.843], [6.14, 4.438, 25.77], [4.094, 0.009, 29.99], [4.094, 1.44, 32.109], [6.145, 2.937, 32.137], [6.147, 4.305, 29.992], [4.094, 5.818, 25.778], [4.094, 7.187, 27.82], [6.161, 8.68, 27.84], [6.2, 10.169, 25.771], [4.094, 5.8, 29.993], [4.094, 7.181, 32.168], [6.149, 8.686, 32.137], [6.142, 10.071, 29.988]]}, "superlattice_after_relaxing": {"cell_A": [[8.188, 0.0, 0.0], [0.0, 11.58, 0.0], [0.0, 0.0, 33.157]], "symbols": ["In", "As", "In", "As", "Al", "As", "Al", "As", "Al", "As", "Al", "As", "In", "P", "Al", "As", "Al", "As", "In", "P", "Al", "As", "In", "As", "Al", "As", "Al", "As", "Al", "As", "Al", "As", "In", "As", "In", "As", "Al", "As", "Al", "As", "Al", "As", "Al", "As", "In", "P", "Al", "As", "Al", "As", "In", "P", "Al", "As", "In", "As", "Al", "As", "Al", "As", "Al", "As", "Al", "As", "Zn", "Se", "Mg", "Se", "Mg", "Se", "Mg", "Se", "Zn", "Se", "Mg", "Se", "Mg", "Se", "Mg", "Se", "Mg", "Se", "Mg", "Se", "Mg", "Se", "Mg", "Se", "Zn", "Se", "Mg", "Se", "Mg", "Se", "Mg", "Se", "Zn", "Se", "Mg", "Se", "Mg", "Se", "Mg", "Se", "Zn", "Se", "Mg", "Se", "Mg", "Se", "Mg", "Se", "Mg", "Se", "Mg", "Se", "Mg", "Se", "Mg", "Se", "Zn", "Se", "Mg", "Se", "Mg", "Se", "Mg", "Se"], "positions_A": [[-0.005, 11.491, 1.113], [8.177, 1.48, 3.172], [2.082, 3.009, 3.081], [2.044, 4.539, 0.969], [0.009, 11.605, 5.138], [0.09, 1.552, 7.067], [2.076, 2.991, 7.17], [2.154, 4.474, 5.234], [8.144, 5.839, 1.075], [-0.004, 7.445, 2.948], [2.075, 8.776, 3.061], [2.168, 10.093, 1.018], [0.026, 5.996, 5.144], [8.182, 7.446, 7.247], [2.024, 8.726, 7.163], [2.034, 10.154, 5.13], [4.095, 11.543, 1.095], [4.101, 1.36, 3.085], [6.103, 3.037, 3.008], [6.139, 4.558, 0.968], [4.081, 11.577, 5.142], [3.998, 1.444, 7.155], [6.108, 3.014, 7.183], [6.045, 4.561, 5.105], [4.133, 5.832, 1.095], [4.09, 7.332, 3.075], [6.107, 8.784, 3.099], [6.016, 10.081, 1.037], [4.079, 5.963, 5.13], [4.098, 7.355, 7.151], [6.161, 8.737, 7.164], [6.15, 10.187, 5.157], [0.012, 11.6, 9.188], [8.173, 1.476, 11.343], [2.079, 3.003, 11.227], [2.038, 4.541, 9.093], [0.012, 11.594, 13.297], [0.114, 1.442, 15.294], [2.065, 2.926, 15.25], [2.142, 4.485, 13.381], [8.155, 5.958, 9.117], [-0.004, 7.43, 11.098], [2.073, 8.747, 11.211], [2.149, 10.104, 9.181], [0.022, 6.005, 13.294], [8.192, 7.43, 15.397], [2.005, 8.71, 15.264], [2.038, 10.155, 13.252], [4.08, 11.587, 9.145], [4.105, 1.355, 11.178], [6.105, 3.048, 11.177], [6.148, 4.627, 9.166], [4.076, 11.589, 13.244], [3.972, 1.423, 15.236], [6.124, 2.866, 15.222], [6.045, 4.574, 13.285], [4.124, 5.915, 9.165], [4.087, 7.309, 11.23], [6.107, 8.767, 11.227], [6.039, 10.127, 9.177], [4.073, 5.981, 13.312], [4.093, 7.379, 15.327], [6.186, 8.71, 15.263], [6.145, 10.185, 13.278], [0.03, 0.022, 17.242], [8.19, 1.303, 19.361], [2.033, 2.844, 19.342], [2.036, 4.366, 17.244], [8.188, -0.081, 21.524], [0.001, 1.31, 23.689], [2.039, 2.842, 23.65], [2.046, 4.206, 21.499], [8.196, 5.899, 17.176], [0.01, 7.059, 19.382], [2.035, 8.565, 19.402], [1.988, 10.057, 17.307], [0.004, 5.701, 21.54], [0.002, 7.078, 23.7], [2.038, 8.597, 23.663], [2.053, 9.996, 21.52], [4.087, -0.05, 17.309], [4.102, 1.365, 19.418], [6.165, 2.856, 19.384], [6.156, 4.449, 17.369], [4.1, -0.07, 21.533], [4.095, 1.354, 23.657], [6.152, 2.84, 23.677], [6.148, 4.212, 21.539], [4.089, 5.846, 17.214], [4.092, 7.086, 19.374], [6.162, 8.565, 19.368], [6.218, 10.095, 17.283], [4.096, 5.706, 21.532], [4.095, 7.098, 23.696], [6.154, 8.596, 23.653], [6.141, 9.984, 21.5], [0.001, -0.076, 25.722], [8.188, 1.305, 27.761], [2.04, 2.828, 27.796], [2.051, 4.34, 25.732], [8.185, -0.071, 29.93], [-0.019, 1.403, 32.037], [2.048, 2.895, 32.145], [2.05, 4.191, 29.94], [8.189, 5.721, 25.754], [0.001, 7.075, 27.813], [2.032, 8.603, 27.813], [1.997, 10.079, 25.738], [-0.002, 5.672, 29.955], [-0.01, 7.098, 32.108], [2.062, 8.604, 32.106], [2.045, 9.995, 29.961], [4.095, -0.059, 25.769], [4.093, 1.339, 27.899], [6.148, 2.826, 27.812], [6.137, 4.342, 25.752], [4.096, -0.076, 30.033], [4.109, 1.342, 32.216], [6.137, 2.953, 32.191], [6.136, 4.192, 29.954], [4.093, 5.734, 25.746], [4.092, 7.108, 27.791], [6.155, 8.598, 27.804], [6.192, 10.077, 25.73], [4.094, 5.68, 29.923], [4.101, 7.061, 32.105], [6.123, 8.621, 32.101], [6.14, 9.994, 29.949]]}, "run_times": ["r²SCAN+rVV10 relaxation of a strained layer in VASP, 2 runs (32 atoms): 1,236 to 2,281 s each on 16 vCPUs (AMD EPYC, Intel Xeon).", "r²SCAN and HSE06 levels of a strained layer in VASP, 2 runs (32 atoms): 956 to 1,556 s each on 16 vCPUs (AMD EPYC).", "r²SCAN levels of a strained layer, without and with spin–orbit coupling, in VASP, 2 runs (32 atoms): 509 s each on 16 vCPUs (AMD EPYC).", "r²SCAN relaxation of the superlattice in VASP (128 atoms): 1,802 s on 60 vCPUs (AMD EPYC)."]}